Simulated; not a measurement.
{"formula": "GaCl3", "space_group": "C2/m", "property": "effective masses", "method": {"name": "r²SCAN+rVV10 without spin–orbit coupling or phonons, as the bare bands' conductivity masses, averaged over each edge's carriers at 300 K", "program": "The DFT code and BoltzTraP2 26.3.1"}, "notes": ["A carrier's mass is the harmonic mean over directions.", "The distance to the next band is the least at one k-point, among the states within 0.1 eV of the edge.", "Coordinates of k are in the reciprocal axes of the conventional cell.", "The remaining notes are on the crystal's structure and ground state.", "In a crystal of molecules, the gap in r²SCAN+rVV10 was typically 35 to 45% narrower than by G₀W₀ in our tests."], "caution": "Some of these results are doubtful; see the notes after them.", "values": {"electron_mass_mₑ": 0.65, "electron_masses_by_direction_mₑ": {"along b": 0.6, "at 2° from the normal to the ab plane": 0.66, "at 2° from a": 0.7}, "electron_density_of_states_mass_mₑ": 0.63, "effective_density_of_conduction_states_at_300_K_per_cm3": 1.2e+19, "conduction_bottom_at": "Γ", "distance_to_the_next_conduction_band_eV": 0.2, "hole_mass_mₑ": 4.1, "hole_masses_by_direction_mₑ": {"along b": 1.8, "at 4° from c": 8.3, "at 4° from the normal to the bc plane": 15}, "hole_density_of_states_mass_mₑ": 7.4, "effective_density_of_valence_states_at_300_K_per_cm3": 5e+20, "valence_top_at": "near k = (0.13, 0, 0.12)", "distance_to_the_next_valence_band_eV": 0.0}, "structure": {"cell": {"a": 11.947, "b": 6.742, "c": 6.959, "beta": 125.78}, "sites": [["Ga", "4i", 0.1599, 0, 0.2322], ["Cl", "4g", 0, 0.2414, 0], ["Cl", "4i", 0.1937, 0, 0.5682], ["Cl", "4i", 0.3231, 0, 0.1965]], "relaxed_in": "r²SCAN+rVV10", "starting_structure": "a measured one from the Crystallography Open Database"}, "ground_state": {"method": "r²SCAN+rVV10", "program": "dft", "energy_above_hull_meV_per_atom": 0, "magnetic_order": "none"}, "notes_on_the_results": {"on_the_method": {"known_error": "We have no test on crystals of molecules or on bands as narrow as its holes', whose masses depend strongly on the functional, and whose real carriers often hop as small polarons."}}, "run_times": {"this_property": ["r²SCAN+rVV10 single point with band energies, 3 runs (8 atoms, 48 k-points): from 7 s (bands at 1 k-point) to 13 s (bands at 68 k-points) on 4 vCPUs (AMD EPYC), summing to 32 s.", "r²SCAN+rVV10 single point with band energies, 4 runs (8 atoms, 48 k-points): from 8 s (bands at 280 k-points) to 9 s (bands at 320 k-points) on 16 vCPUs (AMD EPYC), summing to 33 s.", "BoltzTraP2, band interpolation and Boltzmann transport (8 atoms, 7 bands, 634 irreducible k-points): 27 s on 4 vCPUs (AMD EPYC).", "Together these used 13 vCPU-minutes."]}}